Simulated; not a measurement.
{"formula": "Cu3AsSe2S2", "space_group": "C2", "property": "relaxed structure and formation energy", "method": {"name": "r²SCAN", "program": "dft", "known_error": "On compounds other than oxides and halides in our tests, it missed measured formation enthalpies by 0.06 eV per atom and volumes by 1.6% on average. Its competing phases and elements may have used one too. Put on one zero, their energies agreed within 0.13 meV per atom in nine of ten, but about one magnetic run in fifty ended in another state."}, "notes": ["A learned potential took the relaxation's first steps, and DFT finished it. No distortion of lower symmetry was looked for, except any that an order of spins or orbitals brings, so the crystal may be unstable against one.", "The hull is built from a list of measured and predicted phases of these elements, in the same method. Most of those were relaxed by a learned potential and then loosely by DFT, which in a few left the potential's cell as it was.", "In our tests the cohesive energies of 22 transition metals missed by 0.4 eV per atom on average, and a compound carries its elements' errors in proportion.", "The states at the Fermi level are averaged over about 0.1 eV.", "A label such as Cu1 counts that element's sites, in the structure's order.", "Our list of phases has no other structure of this formula, so none was compared.", "r²SCAN puts Cu's and Ag's filled d levels too high, so such a compound's gap is typically 0.6 to 1.1 eV too narrow, and can close."], "values": {"formation_energy_eV_per_atom": -0.235, "energy_above_hull_meV_per_atom": 24, "cohesive_energy_eV_per_atom": 3.42, "band_gap_eV": 0.0, "states_at_fermi_level_per_eV_per_atom": 0.14, "unenhanced_sommerfeld_coefficient_mJ_per_K2_per_mol_of_atoms": 0.34, "density_g_per_cm3": 5.14, "volume_Å3_per_atom": 19.71, "magnetic_order": "none", "dimensions_of_bonding": 3, "is_polar": true, "nearest_neighbours_Å": {"Cu–S": 2.25, "As–S": 2.3, "Cu–Se": 2.39}, "neighbours": {"Cu1": "2 S at 2.28 Å and 2 Se at 2.43 Å [CuS₂Se₂ tetrahedron, angles 106 to 114°]", "Cu2": "2 S at 2.25 Å and 2 Se at 2.39 and 2.40 Å [CuS₂Se₂ tetrahedron, angles 102 to 115°]", "As": "2 S at 2.30 Å and 2 Se at 2.42 Å [AsS₂Se₂ tetrahedron]", "Se": "3 Cu (1 at 2.39, 1 at 2.40 and 1 at 2.43 Å) and 1 As at 2.42 Å", "S": "3 Cu (2 at 2.25 and 1 at 2.28 Å) and 1 As at 2.30 Å"}, "shortest_distances_of_other_pairs_Å": {"Cu–Cu": 3.62}, "lowest_mixture_of_other_formulas": [{"formula": "Cu9As4S12", "space_group": "R3", "share_of_atoms": 0.521, "formation_energy_eV_per_atom": -0.323, "structure_is_by_analogy": true}, {"formula": "CuSe", "space_group": "P-3m1", "share_of_atoms": 0.375, "formation_energy_eV_per_atom": -0.203, "structure_is_from": "our own calculations"}, {"formula": "As2Se3", "space_group": "P2_1/c", "share_of_atoms": 0.104, "formation_energy_eV_per_atom": -0.141, "structure_is_from": "the Materials Project"}], "energy_above_that_mixture_meV_per_atom": 24}, "structure": {"cell": {"a": 12.012, "b": 5.402, "c": 5.421, "beta": 116.32}, "sites": [["Cu", "2a", 0, 0, 0], ["Cu", "4c", 0.2502, 0.4807, 0.2779], ["As", "2b", 0, 0.4658, 0.5], ["Se", "4c", 0.1302, 0.7299, 0.8806], ["S", "4c", 0.1252, 0.2283, 0.3742]], "relaxed_in": "r²SCAN", "before_relaxation": {"source": "a calculated one from the Open Quantum Materials Database", "space_group": "C2", "cell": {"a": 12.114, "b": 5.457, "c": 5.467, "beta": 116.45}, "sites": [["Cu", "2a", 0, 0, 0], ["Cu", "4c", 0.2498, 0.478, 0.2747], ["As", "2b", 0, 0.4606, 0.5], ["Se", "4c", 0.1299, 0.7302, 0.8819], ["S", "4c", 0.1273, 0.2234, 0.3732]]}}, "notes_on_the_results": {"notes": ["Through its 2 Se and 2 S, each Cu shares corners with 8 Cu (Cu–S/Se–Cu 107 to 115°) and 4 As. Through its 2 Se and 2 S, As shares corners with 12 Cu.", "The formation energy is relative to fcc Cu, black As (not its usual form), trigonal Se and orthorhombic S₈.", "No lower state came from starting with parallel spins.", "It has no gap, as the valence and conduction bands overlap, by at least 0.34 eV."]}, "run_times": {"relaxation_and_ground_state": ["The learned potential PET-MAD, first guess at the structure, which DFT may not use (8 atoms): 12 s on 4 vCPUs (Intel Xeon).", "r²SCAN single point, 5 runs (8 atoms): from 14 s (200 k-points, spin-polarised, light settings) to 43 s (567 k-points) on 4 vCPUs, summing to 2.5 min.", "r²SCAN relaxation (8 atoms, 240 k-points, 5 steps): 25 s on 4 vCPUs (AMD EPYC 9R45).", "r²SCAN single point with band energies, 3 runs (8 atoms, 288 k-points): from 16 s (bands at 15 k-points) to 71 s (bands at 372 k-points) on 4 vCPUs, summing to 2.3 min.", "r²SCAN single point with band energies (8 atoms, 288 k-points, bands at 1,357 k-points): 48 s on 16 vCPUs (AMD EPYC).", "Together these used 34 vCPU-minutes."]}}